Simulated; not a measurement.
{"formula": "K2O", "space_group": "Fm-3m", "property": "relaxed structure and ground state", "method": {"name": "r²SCAN+rVV10", "program": "dft", "in_general": "The crystal is relaxed with density functional theory in a plane-wave PAW code, using r²SCAN+rVV10, with spin. That is r²SCAN, a meta-GGA functional, with the nonlocal rVV10 term for dispersion forces. DFT starts from a learned potential's guess (PET-MAD or PET-OMat) where that lies near the starting structure, and from the starting structure too where the guess goes far. A few collinear magnetic orders are tried wherever a moment survives, and the relaxation keeps the starting symmetry unless such an order lowers it. All this is at 0 K, for perfectly ordered crystals, without zero-point energy, spin–orbit coupling or a Hubbard U."}, "values": {"volume_Å3_per_atom": 21.07, "density_g_per_cm3": 2.47, "formation_energy_eV_per_atom": -1.215, "cohesive_energy_eV_per_atom": 2.78, "band_gap_eV": 2.22, "least_direct_gap_eV": 2.77, "magnetic_order": "none"}, "structure": {"cell": {"a": 6.323}, "sites": [["K", "8c", 0.25, 0.25, 0.25], ["O", "4a", 0, 0, 0]], "relaxed_in": "r²SCAN+rVV10", "starting_structure": "a measured one from the Crystallography Open Database", "before_relaxation": {"space_group": "Fm-3m", "cell": {"a": 6.436}, "sites": [["K", "8c", 0.25, 0.25, 0.25], ["O", "4a", 0, 0, 0]]}}, "measured": ["Measured at an unlisted temperature: a = 6.436 Å (Zintl et al., Zeitschrift für Elektrochemie und angewandte physikalische Chemie 40, 588, 1934; COD 1010878). Cells that old were often given in kX units, and so may be 0.2% too short. The relaxed volume is 5.2% smaller."], "notes_on_the_results": {"notes": ["Relaxed K₂O: space group Fm-3m, 3 atoms in the primitive cell, 21.07 Å³ per atom, 2.47 g/cm³", "Neighbours: K has 4 O at 2.74 Å [KO₄ tetrahedron]. O has 8 K at 2.74 Å [OK₈ cube]. The shortest K–K distance is 3.16 Å.", "Formation energy: −1.215 eV per atom, from bcc K (space group Im-3m) and O₂ molecules.", "Cohesive energy: 2.78 eV per atom, from free atoms. The elements' own are K 0.92, O 2.85.", "Magnetism: no moments survive from a start with parallel spins.", "Band gap (r²SCAN+rVV10): 2.22 eV, indirect, from X to Γ. The least direct gap is 2.77 eV, at Γ."]}, "run_times": {"this_calculation": ["r²SCAN+rVV10 single point, 2 runs (3 atoms): 5 s (9×9×9 k-mesh) and 6 s (5×5×5 k-mesh, spin-polarised) on 4 vCPUs (AMD EPYC).", "r²SCAN+rVV10 relaxation (3 atoms, 5×5×5 k-mesh, 4 steps): 8 s on 4 vCPUs (AMD EPYC).", "r²SCAN+rVV10 single point with band energies, 3 runs (3 atoms, 5×5×5 k-mesh): from 5 s (bands at 48 k-points) to 5 s (bands at 15 k-points) on 4 vCPUs, summing to 15 s.", "Together these used 2.3 vCPU-minutes."]}}